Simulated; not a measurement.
{"formula": "LiVO2(TeO3)", "space_group": "P2_12_12_1", "property": "point defect", "of": {"defect": "interstitial H"}, "method": {"name": "r²SCAN supercell at one k-point, searched from several starting structures in PBEsol, corrected for its size, and set against HSE06's band edges", "program": "VASP 6.6.1, with our DFT code for the band edges and the permittivity, and pydefect 0.10.1 for the correction"}, "notes": ["Charges from +1 to −1 were calculated, in a supercell of 64 atoms whose images lie 9.8 Å apart. There, at one mean-value k-point, away from Γ, VASP relaxed eleven defect structures with PBEsol, and then, with r²SCAN, the best at each charge that the defect held. A relaxation stops, often at its first step in the second functional, once it is predicted to gain under 4 meV more in the first or 8 meV in the second, and that gain is counted. One that runs out of steps may have up to 50 meV left. The size correction (after Kumagai and Oba) uses a static permittivity of 11 to 21 by axis.", "Only its likeliest places were calculated, so a lower one may have been missed. Only the nearest neighbours are listed, so longer bonds may be left out. In such a compound of V, HSE06's gap may be too wide as well as too narrow, and the levels' depths err with it. The edges' error also passes into the formation energies of charged states, and of those with a shallow or localised carrier.", "The remaining notes are on the crystal's structure and ground state.", "In a chromate or an alkali metal's vanadate, the gap in r²SCAN can be too wide, as four were by 15 to 23% in our tests."], "caution": "Some of these results are doubtful; see the notes after them.", "values": {"host_band_gap_eV": 4.02, "stable_charges": [1, 0], "transition_levels": [{"charges": "+1/0", "above_valence_band_eV": 2.02, "below_conduction_band_eV": 2.0}], "formation_energy_with_fermi_level_at_valence_band_top_eV": {"+1": -1.69, "0": 0.33, "-1": 5.17}, "formation_energy_with_fermi_level_in_mid_gap_eV": 0.32, "growth_for_these_energies": {"favours_the_defect": "most", "chemical_potentials_from_elements_at_0_K_eV": {"H": -0.77}, "in_equilibrium_with": ["elemental Te", "solid H₂O from the Materials Project", "solid LiV₂O₅ from the Materials Project", "solid Li₃VO₄·8H₂O from the Materials Project"]}, "unpaired_electrons": {"+1": 0, "0": 1}, "capture_of_a_carrier": {"charge_before": 0, "captures": "hole", "zero_phonon_line_eV": 2.02, "relaxation_energy_eV": 0.64, "mean_phonon_energy_meV": null, "huang_rhys_factor": null, "classical_barrier_to_nonradiative_capture_eV": null, "emission_peak_if_radiative_eV": 1.39, "emission_width_at_300_K_eV": 0.65}}, "structure": {"cell": {"a": 5.132, "b": 8.331, "c": 9.577}, "sites": [["Li", "4a", 0.037, 0.1195, 0.0262], ["V", "4a", 0.0419, 0.4767, 0.1482], ["Te", "4a", 0.037, 0.1845, 0.6466], ["O", "4a", 0.1589, 0.508, 0.3094], ["O", "4a", 0.1647, 0.0238, 0.5312], ["O", "4a", 0.1843, 0.6758, 0.0811], ["O", "4a", 0.2156, 0.1006, 0.8077], ["O", "4a", 0.2124, 0.3244, 0.0897]], "relaxed_in": "r²SCAN", "starting_structure": "a calculated one from the Materials Project"}, "ground_state": {"method": "r²SCAN", "program": "our DFT code", "energy_above_hull_meV_per_atom": 0, "magnetic_order": "none"}, "notes_on_the_results": {"notes": ["Aligned by the mean electrostatic potential, HSE06's valence-band top lies 0.52 eV below r²SCAN's, and its conduction-band bottom 0.55 eV above r²SCAN's, whose gap is 2.95 eV with the supercell's settings. These values leave out spin–orbit coupling, which hardly changes the ground state's gap. Unless it is said below, a deep level stays put while those edges move, so its depth changes by that edge's shift.", "At a charge of +1, it has 1 O at 0.98 Å. At a charge of 0, with one unpaired electron and 86% of the atoms' spin on one V, it has 1 O at 0.96 Å.", "From H₂ gas at 1000 K and 1 bar, whatever else that would form, H⁺ costs −1.75 eV with the Fermi level at the valence-band top.", "At a charge of 0 the defect can capture a hole from the valence-band top, which frees 2.02 eV. The atoms then rearrange, by 6.5 amu^½ Å in mass-weighted distance, and give 0.64 eV to phonons, so the emission peaks at 1.39 eV. Of that relaxation, 0.30 eV is the correction for the cell's size, mostly for the ions' polarisation beyond it. The motion and its forces are only those within the cell. An atom moves by 1.5 Å or more, so that distance is too long if a like site lies nearer. By the forces that set off that motion, the phonons' mean energy is 119 meV, and so the Huang–Rhys factor is 5.4. That makes the band 0.65 eV wide at half its height in the cold, and 0.65 eV at 300 K. The two states' parabolas cross 0.76 eV up, which is the classical barrier to capture without light. Any error in HSE06's gap passes into these energies. One pair of parabolas doesn't describe so long a move, so the phonons' energy, the Huang–Rhys factor and the barrier can't be trusted. The hole is taken from its band's edge, though by this method it first traps itself in this crystal, by 0.71 eV, which would lower the zero-phonon line by as much. In our tests in GaN, this method's emission peaks were 0.15 to 0.9 eV too low.", "H₂ and O₂ are taken as no richer than at 1000 K and 1 bar, and all else is at 0 K. Steam and hydrogen's other gaseous compounds are counted only as solids at 0 K, so in a crystal that hydrogen reduces easily the true formation energy is higher. With the Fermi level less than 1.69 eV above the valence-band top its energy is below zero, so it would form until it had pushed the Fermi level back.", "The remaining notes are on the crystal's structure and ground state.", "Learned potentials relaxed some other structures of this formula and put them higher, and DFT didn't calculate them, so one may still be lower."], "on_the_method": {"known_error": "This sort of defect wasn't checked systematically, but donors' levels deeper than 0.1 eV were 0.4 eV from measured ones on average, and anion vacancies' 0.6 eV; formation energies were 0.5 eV off for Schottky and Frenkel pairs, nearly all in halides, and a like calculation of neutral oxygen vacancies was 0.8 eV off."}}, "run_times": {"this_property": ["Our DFT code, r²SCAN single point (32 atoms, 24 k-points): 14 s on 4 vCPUs (Intel Xeon).", "Our DFT code, HSE06 single point (32 atoms, 45 k-points): 3.2 min on 16 vCPUs (Intel Xeon).", "Our DFT code, r²SCAN single point with band energies (32 atoms, 54 k-points, bands at 4 k-points): 7 s on 16 vCPUs (AMD EPYC).", "Our DFT code, r²SCAN DFPT Γ-point phonons, permittivity and Born charges with their ground state (32 atoms, 24 k-points, further k-points of its own for the field's response): 2.3 min on 16 vCPUs (Intel Xeon).", "pydefect, finite-size charge corrections, 13 runs: 2 to 4 s each on 4 vCPUs (AMD EPYC), summing to 37 s.", "Its runs, timed or not, include those on the perfect crystal, and any on an element, but not those behind its hull of competing phases."]}}